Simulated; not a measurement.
{"formula": "Sc3Ir7Si4", "space_group": "C2/m", "property": "relaxed structure and formation energy", "method": {"name": "r²SCAN", "program": "our DFT code", "known_error": "On alloys and other crystals with few anions or none in our tests, it missed measured formation enthalpies by 0.05 eV per atom and volumes by 1.5% on average. Its competing phases and elements may have used any of our builds. Put on one zero, their energies agreed within 0.13 meV per atom in nine of ten, but about one magnetic run in fifty ended in another state."}, "notes": ["A learned potential took the relaxation's first steps, and DFT finished it. No distortion of lower symmetry was looked for, except any that an order of spins or orbitals brings, so the crystal may be unstable against one.", "The values with spin–orbit coupling rest on a further run, with no atom moved. All the others leave it out. In our tests on six compounds, our DFT code and VASP differed by 0.01 eV per atom on average in the coupling's effect on the formation energy.", "The hull is built from a list of measured and predicted phases of these elements, in the same method. Most of those were relaxed by a learned potential and then loosely by DFT, which in a few left the potential's cell as it was.", "In our tests the cohesive energies of 22 transition metals missed by 0.4 eV per atom on average, and a compound carries its elements' errors in proportion.", "The states at the Fermi level are averaged over about 0.1 eV.", "A label such as Sc1 counts that element's sites, in the structure's order.", "The formation energy is relative to hcp Sc (ferromagnetic in r²SCAN, unlike the real metal; the moments lower that metal by about 40 meV per Sc atom), fcc Ir and diamond Si.", "Our list of phases has no other structure of this formula, so none was compared."], "structure": {"cell": {"a": 14.646, "b": 3.925, "c": 8.906, "beta": 123.61}, "sites": [["Sc", "2a", 0, 0, 0], ["Sc", "4i", 0.3303, 0, 0.3357], ["Ir", "2c", 0, 0, 0.5], ["Ir", "4i", 0.1639, 0, 0.4251], ["Ir", "4i", 0.3047, 0, 0.9566], ["Ir", "4i", 0.4943, 0, 0.7238], ["Si", "4i", 0.1127, 0, 0.8339], ["Si", "4i", 0.3311, 0, 0.7235]], "relaxed_in": "r²SCAN", "before_relaxation": {"source": "a guess, made by putting other elements into another crystal's structure, and relaxing or resizing it with learned potentials", "space_group": "C2/m", "cell": {"a": 14.566, "b": 3.922, "c": 8.997, "beta": 124.05}, "sites": [["Sc", "2a", 0, 0, 0], ["Sc", "4i", 0.3241, 0, 0.3236], ["Ir", "2c", 0, 0, 0.5], ["Ir", "4i", 0.1635, 0, 0.4261], ["Ir", "4i", 0.3109, 0, 0.9621], ["Ir", "4i", 0.4914, 0, 0.7116], ["Si", "4i", 0.1158, 0, 0.8351], ["Si", "4i", 0.3332, 0, 0.7259]]}}, "values": {"formation_energy_eV_per_atom": -1.044, "energy_above_hull_meV_per_atom": 0, "cohesive_energy_eV_per_atom": 6.8, "band_gap_eV": 0.0, "states_at_fermi_level_per_eV_per_atom": 0.31, "unenhanced_sommerfeld_coefficient_mJ_per_K2_per_mol_of_atoms": 0.73, "density_g_per_cm3": 12.41, "volume_Å3_per_atom": 15.23, "magnetic_order": "none", "formation_energy_with_spin_orbit_eV_per_atom": -1.03, "band_gap_with_spin_orbit_eV": 0.0, "states_at_fermi_level_with_spin_orbit_per_eV_per_atom": 0.31, "dimensions_of_bonding": 3, "is_polar": false, "nearest_neighbours_Å": {"Ir–Si": 2.31, "Sc–Si": 2.76, "Sc–Ir": 2.85}, "neighbours": {"Sc1": "6 Si (2 at 2.76 and 4 at 3.05 Å) and 10 Ir (4 at 3.11, 2 at 3.17 and 4 at 3.31 Å)", "Sc2": "10 Ir at 2.85 to 3.18 Å and 4 Si (2 at 2.87 and 2 at 2.89 Å)", "Ir1": "2 Si at 2.48 Å (180° apart), 6 Ir at 2.83 Å and 4 Sc at 2.85 Å [cuboctahedron]", "Ir2 and Ir4": "3 Si at 2.39 to 2.44 Å, 5 Ir at 2.74 to 2.87 Å and 4 Sc at 2.86 to 3.17 Å", "Ir3": "4 Si (1 at 2.31, 1 at 2.39 and 2 at 2.51 Å), 3 Ir (1 at 2.74 and 2 at 2.90 Å) and 5 Sc (2 at 2.97, 1 at 3.18 and 2 at 3.31 Å)", "Si1": "6 Ir at 2.39 to 2.51 Å and 3 Sc (1 at 2.76 and 2 at 2.87 Å)", "Si2": "5 Ir (1 at 2.31, 3 at 2.39 and 1 at 2.42 Å) and 4 Sc (2 at 2.89 and 2 at 3.05 Å)"}, "shortest_distances_of_other_pairs_Å": {"Si–Si": 3.83, "Sc–Sc": 3.92}, "lowest_mixture_of_other_formulas": [{"formula": "Sc5Ir19Si12", "space_group": "P-62m", "share_of_atoms": 0.643, "formation_energy_eV_per_atom": -0.964, "structure_is_by_analogy": true}, {"formula": "Sc4Ir7Si6", "space_group": "Im-3m", "share_of_atoms": 0.202, "formation_energy_eV_per_atom": -1.129, "structure_is_from": "the Materials Project"}, {"formula": "ScIr", "space_group": "Pm-3m", "share_of_atoms": 0.155, "formation_energy_eV_per_atom": -1.122, "structure_is_from": "the Materials Project"}], "energy_above_that_mixture_meV_per_atom": -22}, "notes_on_the_results": {"notes": ["The relaxed crystal is itself among the listed phases, one built by analogy with a form of Ho₃Ir₇Si₄.", "No lower state came from starting with parallel or opposed spins."]}, "run_times": {"relaxation_and_ground_state": ["The learned potential PET-MAD, first guess at the structure, which DFT may not use (14 atoms): 12 s on 4 vCPUs (AMD EPYC).", "Our DFT code, r²SCAN single point, 3 runs (14 atoms): from 13 s (160 k-points, light settings) to 21 s (48 k-points, spin-polarised) on 4 vCPUs (AMD EPYC), summing to 53 s.", "Our DFT code, r²SCAN single point, 10 runs: from 11 s (14 atoms, 160 k-points, spin-polarised, light settings) to 50 s (28 atoms, 96 k-points, spin-polarised, light settings) on 16 vCPUs (AMD EPYC), summing to 3.5 min.", "Our DFT code, r²SCAN relaxation (14 atoms, 200 k-points, 6 steps): 21 s on 16 vCPUs (AMD EPYC).", "Our DFT code, r²SCAN single point with band energies (14 atoms, 240 k-points, bands at 315 k-points): 18 s on 16 vCPUs (AMD EPYC).", "Our DFT code, r²SCAN single point with density of states (14 atoms, 108 k-points, 864-point k-mesh for the density of states): 14 s on 16 vCPUs (AMD EPYC).", "Our DFT code, r²SCAN+SOC single point with density of states (14 atoms, 108 k-points, 864-point k-mesh for the density of states): 57 s on 16 vCPUs (AMD EPYC).", "Together these used 90 vCPU-minutes."]}}